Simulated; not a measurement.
{"formula": "SrFeO3", "space_group": "Pm-3m", "property": "Bader charges", "method": {"name": "r²SCAN+U (U = 2.5 eV on Fe), with Bader's analysis of the density", "program": "our DFT code", "known_error": "In our tests on over 100 crystals, our DFT code's and VASP's mean charges of an element differed by 0.01 e in the median, and by about 0.3 e at most, in perchlorates, where our DFT code's match a calculation with all the electrons."}, "notes": ["A Bader charge is not an oxidation state: in a salt it's usually smaller, and in an alloy it also counts how the atoms share the space.", "Our own script averages the atoms' charges, and gives any maximum of the density on a bond between two like atoms of a non-metal or metalloid to those atoms.", "Electrons between the atoms, as in an electride, count as an atom's unless the density has a maximum there.", "The remaining notes are on the crystal's structure and ground state.", "r²SCAN+U can choose the wrong magnetic order, or give one to a crystal that really has none."], "caution": "The crystal's structure or ground state is in some doubt; see the notes after the results.", "structure": {"cell": {"a": 3.85}, "sites": [["Sr", "1a", 0, 0, 0], ["Fe", "1b", 0.5, 0.5, 0.5], ["O", "3c", 0, 0.5, 0.5]], "relaxed_in": "r²SCAN+U (U = 2.5 eV on Fe)", "starting_structure": "a calculated one from the Materials Project"}, "values": {"mean_charges_e": {"Sr": 1.63, "Fe": 1.97, "O": -1.2}, "mean_basin_volumes_Å3": {"Sr": 15.0, "Fe": 6.7, "O": 11.8}}, "ground_state": {"method": "r²SCAN+U", "program": "our DFT code", "energy_above_hull_meV_per_atom": 0, "magnetic_order": "ferromagnetic"}, "notes_on_the_results": {"notes": ["The remaining notes are on the crystal's structure and ground state.", "The Fe ions lie on a symmetry axis and, by a rough count from the net moment, may have their d level partly filled, and no run started from a Jahn–Teller distortion that alternates from ion to ion. So r²SCAN+U could have missed a gap that needs such a distortion, or an order of the orbitals or charges.", "The crystal comes out as a metal with its U, which suits insulators: a U favours moments, and an order of charges or orbitals that would open a gap can be missed."]}, "run_times": {"this_property": ["Our DFT code, r²SCAN+U single point with Bader charges (5 atoms, 2,048 k-points, spin-polarised): 17 s on 4 vCPUs (Intel Xeon)."]}}